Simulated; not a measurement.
{"formula": "Pu2Ni2Sn", "space_group": "P4/mbm", "property": "a calculation that gave no result", "of": {"calculation": "harmonic phonons", "settings": {"functional": "r2SCAN", "listed": true, "wide": true}}, "method": {"name": "harmonic phonons, for the crystal as relaxed in r²SCAN", "program": "dft"}, "notes": ["The remaining notes are on the crystal's structure and ground state.", "A partly filled 5f shell has several states in r²SCAN, and a calculation can end in one that is up to 0.1 eV per atom above the lowest, with another gap and another ranking of the magnetic orders. In our tests, r²SCAN's volumes for metals with moments on plutonium ran from 6% too small to 10% too large.", "The ground state's moments on plutonium are the spins alone, without the orbital moments that spin–orbit coupling brings. The real moments on plutonium, and their order, may be quite different, and in many such metals they vanish.", "DFT can miss strong correlation in the 5f bands of plutonium, so the real states at the Fermi level may be quite different.", "r²SCAN can give a metal moments that are too large, or that the real one lacks, and can choose the wrong order."], "caution": "The crystal's structure or ground state is in some doubt; see the notes after the results.", "structure": {"cell": {"a": 7.341, "c": 3.679}, "sites": [["Pu", "4g", 0.1785, 0.6785, 0], ["Ni", "4h", 0.3787, 0.8787, 0.5], ["Sn", "2b", 0, 0, 0.5]], "relaxed_in": "r²SCAN", "starting_structure": "a calculated one from the Materials Project"}, "ground_state": {"method": "r²SCAN", "program": "dft", "energy_above_hull_meV_per_atom": 33, "magnetic_order": "antiferromagnetic"}, "notes_on_the_results": {"notes": ["It was stopped before it finished.", "The remaining notes are on the crystal's structure and ground state.", "Learned potentials relaxed some other structures of this formula and put them higher, and DFT didn't calculate them, so one may still be lower.", "In its magnetic order, a distortion shifts atoms by up to 0.03 Å, which is averaged out in the structure that is given."]}, "run_times": {"this_calculation": ["r²SCAN single point, with its SCF unconverged, 58 runs (spin-polarised): from 18 min (20 atoms, 6×6×6 k-mesh) to 4.9 h (40 atoms, 108 k-points) on 16 vCPUs, summing to 121 h.", "r²SCAN single point, 8 runs (spin-polarised): from 2.8 min (20 atoms, 256 k-points) to 4.0 h (40 atoms, 108 k-points) on 16 vCPUs (Intel Xeon), summing to 15 h.", "r²SCAN single point, 13 runs (20 atoms, 6×6×6 k-mesh, spin-polarised): 15 min to 3.5 h each on 32 vCPUs (Intel Xeon), summing to 13 h.", "r²SCAN single point, unfinished, 23 runs (40 atoms, 108 k-points, spin-polarised): 5.0 h each on 16 vCPUs, summing to 115 h.", "Together these used 4422 vCPU-hours."]}}